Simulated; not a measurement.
{"formula": "Sr2GaSbTe5", "space_group": "Cmc2_1", "property": "band gap", "method": {"name": "HSE06, without phonons or spin–orbit coupling, but for the values that name the coupling", "program": "dft", "known_error": "In our tests on 27 semiconductors to which it gave under 1 eV, HSE06 missed the measured gap by 0.2 eV on average."}, "notes": ["HSE06's band edges were sought on its k-mesh, at points where the ground state's bands lie at or near their edges, and where its own levels pointed to a narrower gap. So a place that symmetry doesn't fix is usually taken from those bands, and is only rough.", "The change that spin–orbit coupling makes to the gap is from HSE06 made self-consistent with it.", "In our tests on 16 gaps under 4 eV, HSE06 with the coupling was 0.2 eV narrower than measured on average, and it can be 1 eV narrower in an ionic crystal.", "Coordinates of k are in the reciprocal axes of the conventional cell."], "structure": {"cell": {"a": 4.377, "b": 19.837, "c": 13.618}, "sites": [["Sr", "4a", 0, 0.1121, 0], ["Sr", "4a", 0, 0.1256, 0.3669], ["Ga", "4a", 0, 0.4371, 0.2471], ["Sb", "4a", 0, 0.211, 0.6586], ["Te", "4a", 0, 0.0448, 0.6359], ["Te", "4a", 0, 0.2824, 0.0071], ["Te", "4a", 0, 0.3122, 0.3202], ["Te", "4a", 0, 0.3556, 0.6813], ["Te", "4a", 0, 0.4971, 0.911]], "relaxed_in": "r²SCAN+rVV10", "starting_structure": "a calculated one from the Alexandria database"}, "values": {"band_gap_eV": 0.87, "gap_type": "indirect", "valence_top_at": "near k = (0.23, 1, 0)", "conduction_bottom_at": "Γ", "least_direct_gap_eV": 1.27, "least_direct_gap_at": "Γ", "band_gap_with_spin_orbit_eV": 0.81, "least_direct_gap_with_spin_orbit_eV": 1.12}, "ground_state": {"method": "r²SCAN+rVV10", "program": "dft", "energy_above_hull_meV_per_atom": 15, "band_gap_eV": 0.6, "band_gap_with_spin_orbit_eV": 0.56, "magnetic_order": "none"}, "run_times": {"this_property": ["HSE06 single point with band energies (18 atoms, 24 k-points, bands at 2 k-points): 48 s on 32 vCPUs (AMD EPYC).", "HSE06 single point with band energies (18 atoms, 10 k-points, bands at 1 k-point): 29 s on 16 vCPUs (AMD EPYC).", "HSE06+SOC single point with band energies (18 atoms, 10 k-points, bands at 1 k-point): 2.3 min on 32 vCPUs (AMD EPYC).", "Together these used 1.8 vCPU-hours."]}}